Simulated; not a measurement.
{"series": "Monolayers with C on the site of an anion", "what_changes": "the host", "about": "These values are gathered from the members' own records, and the series may have further members that aren't given here. A pair of members is compared in the methods that have both. The methods disagree on it if two put it in opposite orders, each by more than any stated margin, and it's otherwise too close to tell if one is within that margin. Signs are counted likewise. A percentage is null where the mean size is within the margin. Agreement between methods doesn't show that they're right.", "quantities": [{"quantity": "the neutral defect's formation energy, with every element from its own phase, in eV", "methods_and_checks": ["Plane-wave DFT, of single defects or pairs in free-standing monolayers, in cells of 72 to 252 sites at Γ, with no spin–orbit coupling. Each charge's lowest shape and spin was searched for, and charged cells are corrected to a lone defect. HSE06, r²SCAN+rVV10 and rev-vdW-DF2 are relaxed on their own lattices. The screened hybrid, whose exact exchange follows the sheet's screening, is a single point on HSE06's structure. X_Y is X on a site of Y, v a vacancy, ad an adatom and i an interstitial. The levels missed their lab check, by about 15% of the gap against 12 that were measured on substrates, and ordered those no better than chance. HSE06's type of doping was right in 24 of 26 cases. No formation energy was checked against a measurement."], "members": [{"member": "C_S in MoS₂", "HSE06": 3.99, "r²SCAN+rVV10": 3.88, "rev-vdW-DF2": 3.74}, {"member": "C_S in WS₂", "HSE06": 3.96, "r²SCAN+rVV10": 3.81, "rev-vdW-DF2": 3.65}, {"member": "C_Se in WSe₂", "HSE06": 3.31, "r²SCAN+rVV10": 3.11, "rev-vdW-DF2": 2.91}, {"member": "C_Se in MoSe₂", "HSE06": 3.45, "r²SCAN+rVV10": 3.3, "rev-vdW-DF2": 3.1}, {"member": "C_Te in MoTe₂", "HSE06": 2.68, "r²SCAN+rVV10": 2.49, "rev-vdW-DF2": 2.33}, {"member": "C_N in h-BN", "HSE06": 4.41, "r²SCAN+rVV10": 4.47, "rev-vdW-DF2": 4.37}, {"member": "C_Se in InSe", "HSE06": 5.12, "r²SCAN+rVV10": 4.95, "rev-vdW-DF2": 4.65}, {"member": "C_S in HfS₂", "note": "At the charge 0 the same atoms were 0.1 eV lower as another defect, in HSE06, which isn't counted.", "HSE06": 5.33, "r²SCAN+rVV10": 5.36, "rev-vdW-DF2": 5.0}, {"member": "C_S in ZrS₂", "note": "At the charge 0 the same atoms were 0.4 eV lower as another defect, in HSE06, which isn't counted.", "HSE06": 5.1, "r²SCAN+rVV10": 5.15, "rev-vdW-DF2": 4.82}, {"member": "C_Se in HfSe₂", "note": "The defect overlaps its images, so this value depends on the cell's size. In r²SCAN+rVV10 it moves by +0.51 eV from Γ to the zone's boundary. In r²SCAN+rVV10 and rev-vdW-DF2 a carrier spreads over the cell, unlike in HSE06. At the charge 0, r²SCAN+rVV10 has another shape or spin than HSE06, and rev-vdW-DF2 starts from that.", "HSE06": 4.73, "r²SCAN+rVV10": 4.47, "rev-vdW-DF2": 3.7}, {"member": "C_Se in ZrSe₂", "note": "The defect overlaps its images, so this value depends on the cell's size. In r²SCAN+rVV10 it moves by +0.51 eV from Γ to the zone's boundary. In r²SCAN+rVV10 and rev-vdW-DF2 a carrier spreads over the cell, unlike in HSE06. At the charge 0, r²SCAN+rVV10 has another shape or spin than HSE06, and rev-vdW-DF2 starts from that.", "HSE06": 4.58, "r²SCAN+rVV10": 4.53, "rev-vdW-DF2": 3.74}, {"member": "C_Se in PtSe₂", "note": "The defect overlaps its images, so this value depends on the cell's size. In r²SCAN+rVV10 it moves by +0.13 eV from Γ to the zone's boundary.", "HSE06": 4.11, "r²SCAN+rVV10": 3.85, "rev-vdW-DF2": 3.59}, {"member": "C_S in PtS₂", "HSE06": 3.95, "r²SCAN+rVV10": 3.79, "rev-vdW-DF2": 3.6}, {"member": "C_S in SnS₂", "HSE06": 5.0, "r²SCAN+rVV10": 5.06, "rev-vdW-DF2": 4.58}, {"member": "C_Se in SnSe₂", "note": "The defect overlaps its images, so this value depends on the cell's size. In r²SCAN+rVV10 it moves by +0.17 eV from Γ to the zone's boundary. At the charge 0 the same atoms were 0.3 eV lower as another defect, in HSE06, which isn't counted.", "HSE06": 4.6, "r²SCAN+rVV10": 4.58, "rev-vdW-DF2": 3.88}, {"member": "C_Se in PdSe₂", "HSE06": 3.52, "r²SCAN+rVV10": 3.24, "rev-vdW-DF2": 3.07}, {"member": "C_Se in GaSe", "HSE06": 4.44, "r²SCAN+rVV10": 4.32, "rev-vdW-DF2": 4.05}, {"member": "C_S in GaS", "HSE06": 4.48, "r²SCAN+rVV10": 4.45, "rev-vdW-DF2": 4.22}, {"member": "C_Te in GaTe", "note": "At the charge 0, r²SCAN+rVV10 has another shape or spin than HSE06, and rev-vdW-DF2 starts from that.", "HSE06": 4.21, "r²SCAN+rVV10": 3.94, "rev-vdW-DF2": 3.74}, {"member": "C_N in MoSi₂N₄", "note": "A carrier spreads over the cell, so this value depends on the cell's size. In r²SCAN+rVV10 it moves by +0.09 eV from Γ to the zone's boundary.", "HSE06": 3.74, "r²SCAN+rVV10": 3.58, "rev-vdW-DF2": 3.33}, {"member": "C_N(inner) in MoSi₂N₄", "note": "A carrier spreads over the cell, so this value depends on the cell's size. In r²SCAN+rVV10 it moves by +0.08 eV from Γ to the zone's boundary.", "HSE06": 3.15, "r²SCAN+rVV10": 3.18, "rev-vdW-DF2": 2.97}, {"member": "C_N in WSi₂N₄", "note": "A carrier spreads over the cell, so this value depends on the cell's size. In r²SCAN+rVV10 it moves by +0.13 eV from Γ to the zone's boundary.", "HSE06": 3.45, "r²SCAN+rVV10": 3.36, "rev-vdW-DF2": 3.13}, {"member": "C_N(inner) in WSi₂N₄", "note": "A carrier spreads over the cell, so this value depends on the cell's size. In r²SCAN+rVV10 it moves by +0.10 eV from Γ to the zone's boundary.", "HSE06": 3.02, "r²SCAN+rVV10": 3.06, "rev-vdW-DF2": 2.86}, {"member": "C_O in SnO", "HSE06": 6.86, "r²SCAN+rVV10": 7.01, "rev-vdW-DF2": 6.84}, {"member": "C_S in SnS", "HSE06": 4.67, "r²SCAN+rVV10": 4.67, "rev-vdW-DF2": 4.54}, {"member": "C_Se in SnSe", "HSE06": 4.68, "r²SCAN+rVV10": 4.6, "rev-vdW-DF2": 4.47}, {"member": "C_S in GeS", "HSE06": 4.09, "r²SCAN+rVV10": 3.99, "rev-vdW-DF2": 4.09}, {"member": "C_Se in GeSe", "HSE06": 4.04, "r²SCAN+rVV10": 3.82, "rev-vdW-DF2": 3.97}, {"member": "C_S in MoSSe", "HSE06": 3.99, "r²SCAN+rVV10": 3.87, "rev-vdW-DF2": 3.72}, {"member": "C_Se in MoSSe", "HSE06": 3.37, "r²SCAN+rVV10": 3.23, "rev-vdW-DF2": 3.04}, {"member": "C_S in WSSe", "HSE06": 3.93, "r²SCAN+rVV10": 3.77, "rev-vdW-DF2": 3.61}, {"member": "C_Se in WSSe", "HSE06": 3.26, "r²SCAN+rVV10": 3.05, "rev-vdW-DF2": 2.86}, {"member": "C_Te in WTe₂", "HSE06": 2.4, "r²SCAN+rVV10": 2.16, "rev-vdW-DF2": 2.0}, {"member": "C_S in PdS₂", "HSE06": 2.77, "r²SCAN+rVV10": 2.6, "rev-vdW-DF2": 2.49}, {"member": "C_Cl in ZrNCl", "HSE06": 6.68, "r²SCAN+rVV10": 7.0, "rev-vdW-DF2": 6.66}, {"member": "C_N in ZrNCl", "HSE06": 4.29, "r²SCAN+rVV10": 4.37, "rev-vdW-DF2": 4.22}, {"member": "C_S in TiS₃", "note": "At the charge 0 the same atoms were 0.4 eV lower as another defect, in HSE06, which isn't counted.", "HSE06": 3.45, "r²SCAN+rVV10": 3.47, "rev-vdW-DF2": 3.36}, {"member": "C_S(inner) in TiS₃", "note": "At the charge 0 the same atoms were 0.5 eV lower as another defect, in HSE06, which isn't counted.", "HSE06": 4.71, "r²SCAN+rVV10": 4.73, "rev-vdW-DF2": 4.53}, {"member": "C_Cl in BiOCl", "note": "At the charge 0, r²SCAN+rVV10 has another shape or spin than HSE06, and rev-vdW-DF2 starts from that. At the charge 0 the same atoms were 1.7 eV lower as another defect, in HSE06, which isn't counted.", "HSE06": 7.55, "r²SCAN+rVV10": 8.09, "rev-vdW-DF2": 8.04}, {"member": "C_O in BiOCl", "HSE06": 7.26, "r²SCAN+rVV10": 7.9, "rev-vdW-DF2": 7.46}], "agreement": {"margin": 0.1, "all methods": {"on_each_member's_sign": {"agree": 40, "disagree": 0}, "on_each_pair's_order": {"agree": 672, "disagree": 24, "too_close_to_tell": 84}}, "r²SCAN+rVV10 against HSE06": {"on_each_member's_sign": {"agree": 40, "disagree": 0}, "on_each_pair's_order": {"agree": 703, "disagree": 3, "too_close_to_tell": 74}, "mean_difference": -0.0518, "mean_absolute_difference_as_percent_of_the_mean_size": 3.6, "mean_absolute_difference_in_changes_between_members_as_percent_of_their_mean_size": 15.9}, "rev-vdW-DF2 against HSE06": {"on_each_member's_sign": {"agree": 40, "disagree": 0}, "on_each_pair's_order": {"agree": 675, "disagree": 23, "too_close_to_tell": 82}, "mean_difference": -0.285, "mean_absolute_difference_as_percent_of_the_mean_size": 7.4, "mean_absolute_difference_in_changes_between_members_as_percent_of_their_mean_size": 21.8}}}, {"quantity": "the (+1/0) level, in eV above the middle of each method's own gap", "methods_and_checks": ["Plane-wave DFT, of single defects or pairs in free-standing monolayers, in cells of 72 to 252 sites at Γ, with no spin–orbit coupling. Each charge's lowest shape and spin was searched for, and charged cells are corrected to a lone defect. HSE06, r²SCAN+rVV10 and rev-vdW-DF2 are relaxed on their own lattices. The screened hybrid, whose exact exchange follows the sheet's screening, is a single point on HSE06's structure. X_Y is X on a site of Y, v a vacancy, ad an adatom and i an interstitial. The levels missed their lab check, by about 15% of the gap against 12 that were measured on substrates, and ordered those no better than chance. HSE06's type of doping was right in 24 of 26 cases. No formation energy was checked against a measurement."], "members": [{"member": "C_S in MoS₂", "note": "HSE06's gap is 2.22 eV.", "HSE06": -1.34, "screened hybrid": -1.31}, {"member": "C_S in WS₂", "note": "No such level was found in or near the gap."}, {"member": "C_Se in WSe₂", "note": "No such level was found in or near the gap."}, {"member": "C_Se in MoSe₂", "note": "HSE06's gap is 1.98 eV.", "HSE06": -1.21, "screened hybrid": -1.17}, {"member": "C_Te in MoTe₂", "note": "HSE06's gap is 1.57 eV.", "HSE06": -0.92, "screened hybrid": -0.88}, {"member": "C_N in h-BN", "note": "HSE06's gap is 5.67 eV. At the charge +1 the carrier is lower when spread over the cell in r²SCAN+rVV10, where a higher state that holds it is counted.", "HSE06": -3.34, "screened hybrid": -3.5, "r²SCAN+rVV10": -3.25, "rev-vdW-DF2": -2.69}, {"member": "C_Se in InSe", "note": "HSE06's gap is 2.27 eV.", "HSE06": -0.97, "screened hybrid": -0.98, "r²SCAN+rVV10": -1.03, "rev-vdW-DF2": -0.83}, {"member": "C_S in HfS₂", "note": "HSE06's gap is 2.18 eV. At the charge 0 the same atoms were 0.1 eV lower as another defect, in HSE06, which isn't counted.", "HSE06": -0.25, "screened hybrid": -0.25, "r²SCAN+rVV10": -0.3, "rev-vdW-DF2": -0.41}, {"member": "C_S in ZrS₂", "note": "HSE06's gap is 2.05 eV. At the charge 0 the same atoms were 0.4 eV lower as another defect, in HSE06, which isn't counted. In HSE06 the charge +1 is never the lowest (negative U).", "HSE06": -0.13, "screened hybrid": -0.14, "r²SCAN+rVV10": -0.16, "rev-vdW-DF2": -0.27}, {"member": "C_Se in HfSe₂", "note": "HSE06's gap is 1.36 eV. The defect overlaps its images, so this value depends on the cell's size. In r²SCAN+rVV10 it moves by +0.39 eV from Γ to the zone's boundary. In r²SCAN+rVV10 and r²SCAN+rVV10 with spin–orbit coupling a carrier spreads over the cell, unlike in HSE06. At the charge 0, r²SCAN+rVV10 has another shape or spin than HSE06, and rev-vdW-DF2 starts from that.", "HSE06": -0.63, "screened hybrid": -0.62, "r²SCAN+rVV10": -0.83}, {"member": "C_Se in ZrSe₂", "note": "HSE06's gap is 1.21 eV. The defect overlaps its images, so this value depends on the cell's size. In r²SCAN+rVV10 it moves by +0.37 eV from Γ to the zone's boundary. In r²SCAN+rVV10 and r²SCAN+rVV10 with spin–orbit coupling a carrier spreads over the cell, unlike in HSE06. At the charge 0, r²SCAN+rVV10 has another shape or spin than HSE06, and rev-vdW-DF2 starts from that. In HSE06 the charge +1 is never the lowest (negative U).", "HSE06": -0.5, "screened hybrid": -0.49, "r²SCAN+rVV10": -0.53}, {"member": "C_Se in PtSe₂", "note": "HSE06's gap is 1.98 eV.", "HSE06": -1.15, "screened hybrid": -1.06, "r²SCAN+rVV10": -1.01, "rev-vdW-DF2": -0.89}, {"member": "C_S in PtS₂", "note": "HSE06's gap is 2.69 eV.", "HSE06": -1.44, "screened hybrid": -1.34, "r²SCAN+rVV10": -1.24, "rev-vdW-DF2": -1.12}, {"member": "C_S in SnS₂", "note": "HSE06's gap is 2.52 eV. At the charge +1, r²SCAN+rVV10 has another shape or spin than HSE06, and rev-vdW-DF2 starts from that. At the charge +1 the same atoms were 0.5 eV lower as another defect, in r²SCAN+rVV10's rough search, which isn't counted.", "HSE06": 0.35, "screened hybrid": 0.23, "r²SCAN+rVV10": 0.2, "rev-vdW-DF2": 0.18}, {"member": "C_Se in SnSe₂", "note": "HSE06's gap is 1.52 eV. At the charge +1 the same atoms were 0.4 eV lower as another defect, in r²SCAN+rVV10's rough search, which isn't counted. At the charge 0 the same atoms were 0.3 eV lower as another defect, in HSE06, which isn't counted.", "HSE06": 0.21, "screened hybrid": 0.24, "r²SCAN+rVV10": 0.07}, {"member": "C_Se in PdSe₂", "note": "No such level was found in or near the gap."}, {"member": "C_Se in GaSe", "note": "HSE06's gap is 2.85 eV.", "HSE06": -1.39, "screened hybrid": -1.4, "r²SCAN+rVV10": -1.44, "rev-vdW-DF2": -1.14}, {"member": "C_S in GaS", "note": "HSE06's gap is 3.24 eV.", "HSE06": -1.42, "screened hybrid": -1.43, "r²SCAN+rVV10": -1.46, "rev-vdW-DF2": -1.37}, {"member": "C_Te in GaTe", "note": "HSE06's gap is 2.17 eV. In HSE06 and the screened hybrid the perfect sheet's own level for trapped holes is deeper than this one or within 0.2 eV of it, so in this step the defect holds them little better, if at all. At the charge +1, r²SCAN+rVV10 has another shape or spin than HSE06, and rev-vdW-DF2 starts from that. At the charge 0, r²SCAN+rVV10 has another shape or spin than HSE06, and rev-vdW-DF2 starts from that.", "HSE06": -1.23, "screened hybrid": -1.22, "r²SCAN+rVV10": -1.18, "rev-vdW-DF2": -0.99}, {"member": "C_N in MoSi₂N₄", "note": "No such level was found in or near the gap."}, {"member": "C_N(inner) in MoSi₂N₄", "note": "No such level was found in or near the gap."}, {"member": "C_N in WSi₂N₄", "note": "No such level was found in or near the gap."}, {"member": "C_N(inner) in WSi₂N₄", "note": "No such level was found in or near the gap."}, {"member": "C_O in SnO", "note": "HSE06's gap is 3.99 eV.", "HSE06": -0.6, "screened hybrid": -0.86, "r²SCAN+rVV10": -0.95, "rev-vdW-DF2": -0.6}, {"member": "C_S in SnS", "note": "HSE06's gap is 2.23 eV.", "HSE06": -0.68, "screened hybrid": -0.72, "r²SCAN+rVV10": -0.76, "rev-vdW-DF2": -0.73}, {"member": "C_Se in SnSe", "note": "HSE06's gap is 1.60 eV. The defect overlaps its images, so this value depends on the cell's size. In r²SCAN+rVV10 it moves by -0.15 eV from Γ to the zone's boundary. In HSE06 the charge +1 is never the lowest (negative U).", "HSE06": -0.91, "screened hybrid": -0.95, "r²SCAN+rVV10": -0.84}, {"member": "C_S in GeS", "note": "HSE06's gap is 2.46 eV.", "HSE06": -1.22, "screened hybrid": -1.26, "r²SCAN+rVV10": -1.31}, {"member": "C_Se in GeSe", "note": "HSE06's gap is 1.91 eV. At the charge +1, r²SCAN+rVV10 has another shape or spin than HSE06, and rev-vdW-DF2 starts from that. At the charge +1 the carrier is lower when spread over the cell in HSE06 and r²SCAN+rVV10, where a higher state that holds it is counted.", "HSE06": -1.18, "screened hybrid": -1.24, "r²SCAN+rVV10": -1.49}, {"member": "C_S in MoSSe", "note": "HSE06's gap is 2.10 eV.", "HSE06": -1.18, "screened hybrid": -1.15, "r²SCAN+rVV10": -1.1, "rev-vdW-DF2": -1.1}, {"member": "C_Se in MoSSe", "note": "HSE06's gap is 2.10 eV.", "HSE06": -1.25, "screened hybrid": -1.21}, {"member": "C_S in WSSe", "note": "HSE06's gap is 2.24 eV.", "HSE06": -1.35, "screened hybrid": -1.31, "r²SCAN+rVV10": -1.22}, {"member": "C_Se in WSSe", "note": "No such level was found in or near the gap."}, {"member": "C_Te in WTe₂", "note": "No such level was found in or near the gap."}, {"member": "C_S in PdS₂", "note": "No such level was found in or near the gap."}, {"member": "C_Cl in ZrNCl", "note": "HSE06's gap is 2.89 eV.", "HSE06": 0.61, "screened hybrid": 0.56, "r²SCAN+rVV10": 0.39, "rev-vdW-DF2": 0.4}, {"member": "C_N in ZrNCl", "note": "HSE06's gap is 2.89 eV. In HSE06 the charge 0 is never the lowest (negative U).", "HSE06": 0.14, "screened hybrid": -0.01, "r²SCAN+rVV10": -0.16, "rev-vdW-DF2": -0.07}, {"member": "C_S in TiS₃", "note": "HSE06's gap is 1.09 eV. At the charge 0 the same atoms were 0.4 eV lower as another defect, in HSE06, which isn't counted.", "HSE06": -0.66, "screened hybrid": -0.63, "r²SCAN+rVV10": -0.58}, {"member": "C_S(inner) in TiS₃", "note": "HSE06's gap is 1.09 eV. The defect overlaps its images, so this value depends on the cell's size. In r²SCAN+rVV10 it moves by -0.17 eV from Γ to the zone's boundary. At the charge 0 the same atoms were 0.5 eV lower as another defect, in HSE06, which isn't counted.", "HSE06": -0.21, "screened hybrid": -0.29, "r²SCAN+rVV10": -0.16, "rev-vdW-DF2": -0.09}, {"member": "C_Cl in BiOCl", "note": "HSE06's gap is 3.77 eV. At the charge 0, r²SCAN+rVV10 has another shape or spin than HSE06, and rev-vdW-DF2 starts from that. At the charge +1 the same atoms were 1.2 eV lower as another defect, in HSE06, which isn't counted. At the charge 0 the same atoms were 1.7 eV lower as another defect, in HSE06, which isn't counted. In HSE06 the charge +1 is never the lowest (negative U).", "HSE06": 1.57, "screened hybrid": 1.52, "r²SCAN+rVV10": 1.41}, {"member": "C_O in BiOCl", "note": "HSE06's gap is 3.77 eV. At the charge +1, r²SCAN+rVV10 has another shape or spin than HSE06, and rev-vdW-DF2 starts from that. In HSE06 the charge +1 is never the lowest (negative U).", "HSE06": 0.33, "screened hybrid": 0.36, "r²SCAN+rVV10": 0.3, "rev-vdW-DF2": 0.25}], "agreement": {"margin": 0.1, "all methods": {"on_each_member's_sign": {"agree": 27, "disagree": 1, "too_close_to_tell": 2}, "on_each_pair's_order": {"agree": 361, "disagree": 5, "too_close_to_tell": 69}}, "screened hybrid against HSE06": {"on_each_member's_sign": {"agree": 29, "disagree": 0, "too_close_to_tell": 1}, "on_each_pair's_order": {"agree": 376, "disagree": 0, "too_close_to_tell": 59}, "mean_difference": -0.0187, "mean_absolute_difference_as_percent_of_the_mean_size": 5.7, "mean_absolute_difference_in_changes_between_members_as_percent_of_their_mean_size": 8.6}, "r²SCAN+rVV10 against HSE06": {"on_each_member's_sign": {"agree": 24, "disagree": 1, "too_close_to_tell": 1}, "on_each_pair's_order": {"agree": 278, "disagree": 3, "too_close_to_tell": 44}, "mean_difference": -0.0538, "mean_absolute_difference_as_percent_of_the_mean_size": 13.4, "mean_absolute_difference_in_changes_between_members_as_percent_of_their_mean_size": 16.5}, "rev-vdW-DF2 against HSE06": {"on_each_member's_sign": {"agree": 15, "disagree": 0, "too_close_to_tell": 2}, "on_each_pair's_order": {"agree": 121, "disagree": 0, "too_close_to_tell": 15}, "mean_difference": 0.0641, "mean_absolute_difference_as_percent_of_the_mean_size": 20.3, "mean_absolute_difference_in_changes_between_members_as_percent_of_their_mean_size": 24.8}}}, {"quantity": "the (0/-1) level, in eV above the middle of each method's own gap", "methods_and_checks": ["Plane-wave DFT, of single defects or pairs in free-standing monolayers, in cells of 72 to 252 sites at Γ, with no spin–orbit coupling. Each charge's lowest shape and spin was searched for, and charged cells are corrected to a lone defect. HSE06, r²SCAN+rVV10 and rev-vdW-DF2 are relaxed on their own lattices. The screened hybrid, whose exact exchange follows the sheet's screening, is a single point on HSE06's structure. X_Y is X on a site of Y, v a vacancy, ad an adatom and i an interstitial. The levels missed their lab check, by about 15% of the gap against 12 that were measured on substrates, and ordered those no better than chance. HSE06's type of doping was right in 24 of 26 cases. No formation energy was checked against a measurement."], "members": [{"member": "C_S in MoS₂", "note": "HSE06's gap is 2.22 eV.", "HSE06": 0.42, "screened hybrid": 0.37, "r²SCAN+rVV10": 0.4, "rev-vdW-DF2": 0.46}, {"member": "C_S in WS₂", "note": "HSE06's gap is 2.36 eV.", "HSE06": 0.24, "screened hybrid": 0.21, "r²SCAN+rVV10": 0.25, "rev-vdW-DF2": 0.32}, {"member": "C_Se in WSe₂", "note": "HSE06's gap is 2.08 eV.", "HSE06": 0.23, "screened hybrid": 0.21, "r²SCAN+rVV10": 0.25, "rev-vdW-DF2": 0.28}, {"member": "C_Se in MoSe₂", "note": "HSE06's gap is 1.98 eV.", "HSE06": 0.39, "screened hybrid": 0.36, "r²SCAN+rVV10": 0.39, "rev-vdW-DF2": 0.4}, {"member": "C_Te in MoTe₂", "note": "HSE06's gap is 1.57 eV.", "HSE06": 0.36, "screened hybrid": 0.36, "r²SCAN+rVV10": 0.37, "rev-vdW-DF2": 0.38}, {"member": "C_N in h-BN", "note": "HSE06's gap is 5.67 eV.", "HSE06": 0.23, "screened hybrid": 0.48, "r²SCAN+rVV10": -0.05, "rev-vdW-DF2": 0.03}, {"member": "C_Se in InSe", "note": "HSE06's gap is 2.27 eV.", "HSE06": 0.45, "screened hybrid": 0.27, "r²SCAN+rVV10": 0.32, "rev-vdW-DF2": 0.62}, {"member": "C_S in HfS₂", "note": "HSE06's gap is 2.18 eV. At the charge 0 the same atoms were 0.1 eV lower as another defect, in HSE06, which isn't counted. In HSE06 the charge -1 is never the lowest (negative U).", "HSE06": 0.28, "screened hybrid": 0.1, "r²SCAN+rVV10": 0.04, "rev-vdW-DF2": 0.16}, {"member": "C_S in ZrS₂", "note": "HSE06's gap is 2.05 eV. At the charge 0 the same atoms were 0.4 eV lower as another defect, in HSE06, which isn't counted. In HSE06 the charge -1 is never the lowest (negative U).", "HSE06": 0.55, "screened hybrid": 0.35, "r²SCAN+rVV10": 0.32, "rev-vdW-DF2": 0.4}, {"member": "C_Se in HfSe₂", "note": "HSE06's gap is 1.36 eV. A carrier spreads over the cell at one of the two charges, so this value depends on the cell's size. In r²SCAN+rVV10 it moves by -0.21 eV from Γ to the zone's boundary. At the charge 0, r²SCAN+rVV10 has another shape or spin than HSE06, and rev-vdW-DF2 starts from that. In HSE06 the charge -1 is never the lowest (negative U).", "HSE06": -0.07, "screened hybrid": -0.26, "r²SCAN+rVV10": -0.27, "rev-vdW-DF2": -0.09}, {"member": "C_Se in ZrSe₂", "note": "HSE06's gap is 1.21 eV. A carrier spreads over the cell at one of the two charges, so this value depends on the cell's size. In r²SCAN+rVV10 it moves by -0.22 eV from Γ to the zone's boundary. At the charge 0, r²SCAN+rVV10 has another shape or spin than HSE06, and rev-vdW-DF2 starts from that. In HSE06 the charge -1 is never the lowest (negative U).", "HSE06": 0.02, "screened hybrid": -0.16, "r²SCAN+rVV10": -0.25, "rev-vdW-DF2": -0.07}, {"member": "C_Se in PtSe₂", "note": "HSE06's gap is 1.98 eV.", "HSE06": 0.9, "screened hybrid": 0.91, "r²SCAN+rVV10": 0.91, "rev-vdW-DF2": 0.91}, {"member": "C_S in PtS₂", "note": "HSE06's gap is 2.69 eV.", "HSE06": 0.95, "screened hybrid": 0.91, "r²SCAN+rVV10": 0.95, "rev-vdW-DF2": 1.05}, {"member": "C_S in SnS₂", "note": "HSE06's gap is 2.52 eV.", "HSE06": 0.61, "screened hybrid": 0.4, "r²SCAN+rVV10": 0.39, "rev-vdW-DF2": 0.81}, {"member": "C_Se in SnSe₂", "note": "HSE06's gap is 1.52 eV. The defect overlaps its images, so this value depends on the cell's size. In r²SCAN+rVV10 it moves by -0.15 eV from Γ to the zone's boundary. At the charge 0 the same atoms were 0.3 eV lower as another defect, in HSE06, which isn't counted.", "HSE06": 0.81, "screened hybrid": 0.6, "r²SCAN+rVV10": 0.62, "rev-vdW-DF2": 1.23}, {"member": "C_Se in PdSe₂", "note": "HSE06's gap is 2.21 eV.", "HSE06": 1.08, "screened hybrid": 1.01, "r²SCAN+rVV10": 0.92, "rev-vdW-DF2": 0.9}, {"member": "C_Se in GaSe", "note": "HSE06's gap is 2.85 eV.", "HSE06": 0.12, "screened hybrid": -0.09, "r²SCAN+rVV10": -0.11, "rev-vdW-DF2": 0.3}, {"member": "C_S in GaS", "note": "HSE06's gap is 3.24 eV.", "HSE06": 0.25, "screened hybrid": 0.04, "r²SCAN+rVV10": 0.04, "rev-vdW-DF2": 0.26}, {"member": "C_Te in GaTe", "note": "HSE06's gap is 2.17 eV. At the charge 0, r²SCAN+rVV10 has another shape or spin than HSE06, and rev-vdW-DF2 starts from that.", "HSE06": -0.01, "screened hybrid": -0.19, "r²SCAN+rVV10": -0.07, "rev-vdW-DF2": 0.17}, {"member": "C_N in MoSi₂N₄", "note": "HSE06's gap is 2.28 eV. A carrier spreads over the cell, so this is a shallow, band-like level whose depth is mostly set by the cell's size, above all in the screened hybrid. In r²SCAN+rVV10 it moves by -0.09 eV from Γ to the zone's boundary.", "HSE06": -0.68, "screened hybrid": -0.65, "r²SCAN+rVV10": -0.56, "rev-vdW-DF2": -0.49}, {"member": "C_N(inner) in MoSi₂N₄", "note": "HSE06's gap is 2.28 eV. A carrier spreads over the cell, so this is a shallow, band-like level whose depth is mostly set by the cell's size, above all in the screened hybrid. In r²SCAN+rVV10 it moves by -0.08 eV from Γ to the zone's boundary.", "HSE06": -0.64, "screened hybrid": -0.61, "r²SCAN+rVV10": -0.53, "rev-vdW-DF2": -0.47}, {"member": "C_N in WSi₂N₄", "note": "HSE06's gap is 2.64 eV. A carrier spreads over the cell, so this is a shallow, band-like level whose depth is mostly set by the cell's size, above all in the screened hybrid. In r²SCAN+rVV10 it moves by -0.13 eV from Γ to the zone's boundary.", "HSE06": -0.87, "screened hybrid": -0.82, "r²SCAN+rVV10": -0.73, "rev-vdW-DF2": -0.65}, {"member": "C_N(inner) in WSi₂N₄", "note": "HSE06's gap is 2.64 eV. A carrier spreads over the cell, so this is a shallow, band-like level whose depth is mostly set by the cell's size, above all in the screened hybrid. In r²SCAN+rVV10 it moves by -0.10 eV from Γ to the zone's boundary.", "HSE06": -0.81, "screened hybrid": -0.76, "r²SCAN+rVV10": -0.69, "rev-vdW-DF2": -0.62}, {"member": "C_O in SnO", "note": "HSE06's gap is 3.99 eV.", "HSE06": -0.24, "screened hybrid": -0.31, "r²SCAN+rVV10": -0.21, "rev-vdW-DF2": -0.09}, {"member": "C_S in SnS", "note": "HSE06's gap is 2.23 eV.", "HSE06": 0.39, "screened hybrid": 0.22, "r²SCAN+rVV10": 0.1, "rev-vdW-DF2": 0.2}, {"member": "C_Se in SnSe", "note": "HSE06's gap is 1.60 eV. In HSE06 the charge -1 is never the lowest (negative U).", "HSE06": 0.14, "screened hybrid": -0.02, "r²SCAN+rVV10": -0.12, "rev-vdW-DF2": -0.04}, {"member": "C_S in GeS", "note": "HSE06's gap is 2.46 eV.", "HSE06": 0.35, "screened hybrid": 0.27, "r²SCAN+rVV10": 0.24, "rev-vdW-DF2": 0.25}, {"member": "C_Se in GeSe", "note": "HSE06's gap is 1.91 eV.", "HSE06": 0.16, "screened hybrid": 0.08, "r²SCAN+rVV10": 0.11, "rev-vdW-DF2": -0.05}, {"member": "C_S in MoSSe", "note": "HSE06's gap is 2.10 eV.", "HSE06": 0.45, "screened hybrid": 0.42, "r²SCAN+rVV10": 0.44, "rev-vdW-DF2": 0.46}, {"member": "C_Se in MoSSe", "note": "HSE06's gap is 2.10 eV.", "HSE06": 0.42, "screened hybrid": 0.35, "r²SCAN+rVV10": 0.4, "rev-vdW-DF2": 0.44}, {"member": "C_S in WSSe", "note": "HSE06's gap is 2.24 eV.", "HSE06": 0.29, "screened hybrid": 0.27, "r²SCAN+rVV10": 0.31, "rev-vdW-DF2": 0.34}, {"member": "C_Se in WSSe", "note": "HSE06's gap is 2.24 eV.", "HSE06": 0.23, "screened hybrid": 0.2, "r²SCAN+rVV10": 0.25, "rev-vdW-DF2": 0.31}, {"member": "C_Te in WTe₂", "note": "HSE06's gap is 1.53 eV.", "HSE06": 0.28, "screened hybrid": 0.28, "r²SCAN+rVV10": 0.29, "rev-vdW-DF2": 0.32}, {"member": "C_S in PdS₂", "note": "HSE06's gap is 2.19 eV.", "HSE06": 1.32, "screened hybrid": 1.24, "r²SCAN+rVV10": 1.07, "rev-vdW-DF2": 1.0}, {"member": "C_Cl in ZrNCl", "note": "HSE06's gap is 2.89 eV.", "HSE06": 1.4, "screened hybrid": 1.47, "r²SCAN+rVV10": 1.22, "rev-vdW-DF2": 1.04}, {"member": "C_N in ZrNCl", "note": "HSE06's gap is 2.89 eV. In HSE06 the charge 0 is never the lowest (negative U).", "HSE06": -0.1, "screened hybrid": -0.05, "r²SCAN+rVV10": -0.17, "rev-vdW-DF2": -0.21}, {"member": "C_S in TiS₃", "note": "HSE06's gap is 1.09 eV. At the charge 0 the same atoms were 0.4 eV lower as another defect, in HSE06, which isn't counted.", "HSE06": 0.61, "screened hybrid": 0.59, "r²SCAN+rVV10": 0.63}, {"member": "C_S(inner) in TiS₃", "note": "No such level was found in or near the gap."}, {"member": "C_Cl in BiOCl", "note": "HSE06's gap is 3.77 eV. At the charge 0, r²SCAN+rVV10 has another shape or spin than HSE06, and rev-vdW-DF2 starts from that. At the charge 0 the same atoms were 1.7 eV lower as another defect, in HSE06, which isn't counted. In HSE06 the charge 0 is never the lowest (negative U).", "HSE06": 0.71, "screened hybrid": 0.45, "r²SCAN+rVV10": 0.29, "rev-vdW-DF2": 0.36}, {"member": "C_O in BiOCl", "note": "HSE06's gap is 3.77 eV. In HSE06 the charge 0 is never the lowest (negative U).", "HSE06": 0.24, "screened hybrid": -0.06, "r²SCAN+rVV10": -0.29, "rev-vdW-DF2": 0.11}], "agreement": {"margin": 0.1, "all methods": {"on_each_member's_sign": {"agree": 26, "disagree": 4, "too_close_to_tell": 9}, "on_each_pair's_order": {"agree": 508, "disagree": 46, "too_close_to_tell": 187}}, "screened hybrid against HSE06": {"on_each_member's_sign": {"agree": 29, "disagree": 0, "too_close_to_tell": 10}, "on_each_pair's_order": {"agree": 575, "disagree": 9, "too_close_to_tell": 157}, "mean_difference": -0.0774, "mean_absolute_difference_as_percent_of_the_mean_size": 22.4, "mean_absolute_difference_in_changes_between_members_as_percent_of_their_mean_size": 22.8}, "r²SCAN+rVV10 against HSE06": {"on_each_member's_sign": {"agree": 28, "disagree": 3, "too_close_to_tell": 8}, "on_each_pair's_order": {"agree": 564, "disagree": 10, "too_close_to_tell": 167}, "mean_difference": -0.102, "mean_absolute_difference_as_percent_of_the_mean_size": 28.8, "mean_absolute_difference_in_changes_between_members_as_percent_of_their_mean_size": 31.4}, "rev-vdW-DF2 against HSE06": {"on_each_member's_sign": {"agree": 30, "disagree": 0, "too_close_to_tell": 8}, "on_each_pair's_order": {"agree": 517, "disagree": 16, "too_close_to_tell": 170}, "mean_difference": -0.00316, "mean_absolute_difference_as_percent_of_the_mean_size": 30.0, "mean_absolute_difference_in_changes_between_members_as_percent_of_their_mean_size": 35.9}}}]}